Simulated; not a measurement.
{"formula": "Na3Sr2YbBi3", "space_group": "Amm2", "property": "electric field gradients and quadrupole couplings", "method": {"name": "r²SCAN+rVV10", "program": "dft", "known_error": "In our tests on 74 crystals, 83 quadrupole couplings of various elements lay typically 10% from the measured ones, and within 25% four times in five, though small ones can be far off."}, "notes": ["The gradients are for atoms at rest. Vzz is the tensor's principal value of largest size. A coupling is the size of eQVzz/h, for the isotope's tabulated quadrupole moment Q (Stone, IAEA, INDC(NDS)-0833, 2021, and for Bi arXiv:2503.19488). A site's number counts its element's sites in the structure's order. The gradients are calculated with harder PAW data than usual, which can change the gradients at elements other than Bi by about a tenth.", "Spin–orbit coupling is left out, which can move the gradients at and beside Yb and Bi. In our tests it moved some heavy elements' by next to nothing, and Bi's in Bi₂Se₃ by over half.", "The remaining notes are on the crystal's structure and ground state.", "r²SCAN binds trivalent Yb too weakly, by about 0.6 eV for each Yb atom beyond its usual error, and divalent YbCl₂ by 0.4, in our tests against measurement."], "caution": "The crystal's structure or ground state is in some doubt; see the notes after the results.", "structure": {"cell": {"a": 4.866, "b": 14.086, "c": 8.323}, "sites": [["Na", "2a", 0, 0, 0], ["Na", "4d", 0, 0.1212, 0.3603], ["Sr", "4e", 0.5, 0.21, 0.0256], ["Yb", "2b", 0.5, 0, 0.6486], ["Bi", "2b", 0.5, 0, 0.2501], ["Bi", "4d", 0, 0.1604, 0.7351]], "relaxed_in": "r²SCAN+rVV10", "starting_structure": "a calculated one from the Open Quantum Materials Database"}, "values": {"sites": {"Na1": {"Vzz_1e21_V_per_m2": -0.52, "asymmetry": 0.21, "isotope": "23Na", "quadrupole_coupling_size_MHz": 1.32, "highest_NQR_line_MHz": 0.663}, "Na2": {"Vzz_1e21_V_per_m2": 0.24, "asymmetry": 0.78, "isotope": "23Na", "quadrupole_coupling_size_MHz": 0.605, "highest_NQR_line_MHz": 0.331}, "Sr": {"Vzz_1e21_V_per_m2": 4.23, "asymmetry": 0.19, "isotope": "87Sr", "quadrupole_coupling_size_MHz": 31.2, "highest_NQR_line_MHz": 5.19}, "Yb": {"Vzz_1e21_V_per_m2": null}, "Bi1": {"Vzz_1e21_V_per_m2": -21.8, "asymmetry": 0.2, "Vzz_axis": "along a", "isotope": "209Bi", "quadrupole_coupling_size_MHz": 223, "highest_NQR_line_MHz": 37.0}, "Bi2": {"Vzz_1e21_V_per_m2": -1.65, "asymmetry": 0.04, "Vzz_axis": "at 31° to its shortest bond (to Na)", "isotope": "209Bi", "quadrupole_coupling_size_MHz": 16.8, "highest_NQR_line_MHz": 2.81}}}, "ground_state": {"method": "r²SCAN+rVV10", "program": "dft", "energy_above_hull_meV_per_atom": 17, "magnetic_order": "none"}, "notes_on_the_results": {"notes": ["In 10²¹ V/m², Vzz comes out as +8.68 (asymmetry 0.09) at Yb. That isn't given as a value, since the f shell may be partly filled, and this calculation can't be relied on for which of its orbitals are filled.", "By Löwdin's projections, Bi1's p orbital along the axis of Vzz holds 1.53 electrons, and the two across it 1.42 each on average; Bi2's p orbital along the axis of Vzz holds 1.40 electrons, and the two across it 1.39 each on average. These counts move charge from anions to cations, so they compare only between sites with like neighbours, and to about 0.03 electron. In our tests an imbalance of under 0.2 electron followed the gradient poorly.", "At Na1, Na2 and Sr, a coarser mesh of k-points may change the gradient by up to a quarter, or by 0.04 × 10²¹ V/m² where it is small.", "The remaining notes are on the crystal's structure and ground state.", "r²SCAN puts ytterbium's filled 4f states too high, which often closes a gap. In that functional the crystal's electrons nearly fill whole bands, so the real one may well be a semiconductor.", "Spin–orbit coupling takes the ground state's density of states at the Fermi level from 0.09 to 4.47 per eV per atom. So large a change may come from a sharp peak, and is then unreliable."]}, "run_times": {"this_property": ["r²SCAN+rVV10 single point with electric field gradients, 2 runs (9 atoms, 800 eV cutoff): 2.6 min (704 k-points) and 5.5 min (1,440 k-points) on 16 vCPUs (Intel Xeon).", "r²SCAN+rVV10 single point (9 atoms, 300 k-points): 17 s on 16 vCPUs (AMD EPYC).", "Together these used 2.2 vCPU-hours."]}}